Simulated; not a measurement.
{"formula": "HgCdO2", "space_group": "C2/m", "property": "core-level binding energy in X-ray photoemission", "of": {"line": "Hg 4f7/2"}, "method": {"name": "HSE06 without the valence electrons' spin–orbit coupling, with a core electron taken out of one atom in a supercell of 60 atoms, and the valence electrons relaxed (ΔSCF)", "program": "dft", "known_error": "In our tests without moments, this calculation in HSE06 put 15 measured lines of elements past Ti too low by 0.4 to 2.8 eV, so only differences between one element's crystals should be set against measurements."}, "notes": ["The hole leaves the supercell charged. The DFT code adds 0.41 eV for its periodic images, with the electrons' permittivity of 4.6 to 6.3 that it gives in r²SCAN.", "Counted from the valence band's top, an energy tells as much of that top as of the atom's charge, and a spectrum that is counted from the Fermi level would lie higher.", "The energies are the calculation's own, with no measured line to set their scale. In the supercell, the DFT code's search for a lower state of the electrons was off. Satellites, vibrations and surfaces are left out.", "The remaining notes are on the crystal's structure and ground state.", "The gap of an oxide of Zn, Cd, In or tetravalent Sn in r²SCAN is often half the real one."], "structure": {"cell": {"a": 6.036, "b": 3.473, "c": 6.241, "beta": 99.71}, "sites": [["Hg", "2a", 0, 0, 0], ["Cd", "2d", 0, 0.5, 0.5], ["O", "4i", 0.1336, 0, 0.3123]], "relaxed_in": "r²SCAN", "starting_structure": "a calculated one from the Materials Project"}, "values": {"binding_energy_from_the_valence_band_top_eV": 98.37, "counted_from": "the valence band's top"}, "ground_state": {"method": "r²SCAN", "program": "dft", "energy_above_hull_meV_per_atom": 0, "magnetic_order": "none"}, "notes_on_the_results": {"notes": ["The same calculation in plain r²SCAN gives 100.03 eV. Part of that difference is the core's own, and alike in all of the element's crystals."]}, "run_times": {"this_property": ["HSE06 single point (4 atoms, 180 k-points): 11 s on 16 vCPUs (AMD EPYC).", "r²SCAN DFPT permittivity and Born charges with their ground state (4 atoms, 500 k-points, 500-point k-mesh for the density and further k-points of its own for the field's response): 35 s on 16 vCPUs (AMD EPYC).", "pydefect, image-charge correction: 2 s on 4 vCPUs (AMD EPYC).", "HSE06 ΔSCF core-level binding energy from a ground state and a spin-polarised core-hole run (60 atoms, 12 k-points): 31 min on 32 vCPUs (AMD EPYC).", "r²SCAN single point (4 atoms, 180 k-points): 5 s on 4 vCPUs (AMD EPYC).", "r²SCAN ΔSCF core-level binding energy from a ground state and a spin-polarised core-hole run (60 atoms, 12 k-points): 76 s on 16 vCPUs (AMD EPYC).", "Together these used 17 vCPU-hours."]}}